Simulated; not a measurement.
{"property": "core-level binding energies and their shifts (XPS)", "surface": "bare RuAl(110)", "species": "SiH3 (silyl radical), adsorbed whole. 1 of its H is bonded to 1 Ru of the surface; its Si is bonded to 2 Al and 2 Ru of the surface.", "structure_from": "r²SCAN+rVV10 in our DFT code relaxed it, after a search with a learned potential. It's the lowest structure found in which the adsorbate stays whole, but the search also met a lower product of a reaction. In that functional it lies at -3.08 eV from the clean slab and the free adsorbate.", "series": ["Core levels after adsorption of SiHx on bare RuAl(110), changing the number of H", "Core levels after adsorption of SiH3 on bare silicides and aluminides, changing the compound"], "slab": "The slab was cut from the bulk crystal, with 4 atomic layers. The lowest 2 are held at the bulk's places. Here its cell has 32 Ru, 32 Al, Si and 3 H in all, on 1.00 nm², which makes 1.00 of the added species per nm².", "definition": "A binding energy is the energy that takes one electron out of that atom's core shell, with the other electrons relaxed and the nuclei held, as in the main line of an X-ray photoelectron spectrum (XPS). It counts from the Fermi level. For a shift from a gas, the clean face's work function is added. A shift is this line less the other, so that a positive one is a higher binding energy. Its initial-state part is the change in the depth of the shell's Kohn–Sham level without a hole, and its final-state part is the rest, which is negative where the hole is better screened. Satellites, multiplets and vibrations are left out.", "method": "Plane-wave PAW DFT in VASP 6.6.1, in r²SCAN, RPBE and PBEsol, all on that one structure, with a cutoff of 450 eV, real-space projectors, Gaussian smearing of 0.15 eV, a Γ-centred 3×3 mesh, and the Coulomb kernel cut off across the vacuum. The PAW files are Ru, Al_GW, Si_GW and H. Each energy is the difference of two self-consistent total energies, with and without the hole (ΔSCF). The hole is spherical and has no spin, and the rest of the core is frozen. The runs have no spin. The electron goes to the Fermi level. Our own classical correction, for a charge and its mirror image with the calculated dipole, takes out the repulsion of the hole's periodic images. Charges are Bader's, from critic2, and count the hole's own. They're only a rough guide to a shift, since a hole makes its atom's basin swell, and the border between two atoms of one element moves easily. So a species' gain of Bader electrons overstates what the hole draws from the slab, most of all where its atom is bonded to the surface. A bond here is a distance within about 0.4 Å of the sum of two covalent radii. For H that is 0.3 Å, but one of the species' that bridges to the surface stays bonded until it's about a fifth further off than in the free molecule.", "scale": "The calculation gives only differences, so each functional is made to match one measured line of each element, which no shift depends on: Si 2p3/2 at 107.1 eV in SiH4 gas (our estimate from the 107.3 eV that Ozaki et al., 2016 give for Si 2p, which we take for the doublet's centre); Ru 3d5/2 at 280 eV from the Fermi level in ruthenium (as given by the X-Ray Data Booklet); Al 2p3/2 at 72.7 eV from the Fermi level in aluminium (as given by Preobrajenski et al., 2021).", "known_errors": "Our lab check was on faces of metals, clean and with atoms or small molecules. r²SCAN missed 19 measured shifts of the substrate's own top atoms by 0.07 eV on average, or 20% of their mean size (RPBE by 0.06 eV and PBEsol by 0.06 eV), and by 0.1 at most, and had the right sign in 15 of the 15 of 0.2 eV or more. It missed 34 binding energies by 0.20 eV on average, or 0.05% (RPBE by 0.26 eV and PBEsol by 0.27 eV), and by 0.7 at most. In a change of those from one species or surface to another it missed by 0.29 eV, or 23% of the changes' mean size. That met our own marks. It had no case like this one, with such a species on this sort of substrate, so these values' errors may be larger. The scale of Ru and Al is set in a metallic crystal, and carries over to other materials less well. On such scales r²SCAN's binding energies of gases were off from measurements by -0.1 to +0.1 eV for Sn, -1.2 to -0.3 eV for Ti, -1.1 to -0.3 eV for Cr, +0.3 to +0.4 eV for Fe and +0.2 to +0.9 eV for Co (at most 0.3%), and no other element was tested. A distance between such a line and another element's has that error too, and shifts between like compounds should be surer. On the molecules by which we chose the PAW files, r²SCAN's shifts differed on average from those of all-electron PySCF, whose whole core relaxes, by 0.18 eV for Si (7%; 6 molecules; 0.11 eV in the final-state part alone), 0.34 eV for Ru (5%; 3 molecules; 0.07 eV in the final-state part alone) and 0.15 eV for Al (6%; 6 molecules; 0.09 eV in the final-state part alone). In tests on Al, Cu or Ru, a line moved by 0.02 eV on average and 0.07 at most with the holes twice as far apart, at the same coverage (6 holes, in PBEsol); by 0.01 eV on average and 0.02 at most with a finer k-mesh (6 holes, in PBEsol); by 0.04 eV on average and 0.14 at most with a cutoff of 600 eV and exact projectors (6 holes, in r²SCAN). At the top of a tall species the holes' distance moved one by 0.11 eV. No thicker slab of a metal was tested. No shift of a surface species from a free molecule was checked against measurements, and such a one also has the error of the face's vacuum level. The lines are for this coverage, and include the field of the species in the other cells. In three PBEsol tests outside metals, a quarter of the coverage moved a line by 0.14 to 0.37 eV, or 14 to 27% of the species' change to the vacuum level. A line also depends on its structure: bonds 0.02 Å shorter moved one molecule's Hf 4f by 0.22 eV.", "doubts_on_the_structure": ["It counts as whole, but has 1 Si–H bond stretched by over 18%, and so has gone part of the way to a reaction."], "substrate": {"about": "Its own lines are of a hole in a supercell of 128 atoms of the bulk crystal, at the slab's calculated lattice. The scales' crystals have lattices of their own, so even a pure metal's line can differ a little from the one that sets its scale.", "binding_energy_eV": {"Ru 3d5/2": {"r²SCAN": 278.67, "RPBE": 278.71, "PBEsol": 278.68}, "Al 2p3/2": {"r²SCAN": 71.62, "RPBE": 71.71, "PBEsol": 71.67}}, "clean_face's_work_function_eV": {"r²SCAN": 4.75, "RPBE": 4.58, "PBEsol": 4.8}, "work_function_with_the_species_in_r²SCAN_eV": 4.88}, "lines": [{"line": "Si 2p3/2", "atom": "Si1", "which_is": "Si in SiH3, bonded to 3 H, and to 2 Ru and 2 Al of the surface", "atoms_like_it_with_itself": 1, "bond_lengths_ang": {"H": [1.49, 1.49, 1.76], "surface Ru": [2.58, 2.65], "surface Al": [2.6, 2.6]}, "height_over_the_clean_face's_outermost_heavy_atom_ang": 1.9, "binding_energy_eV": {"r²SCAN": 99.43, "RPBE": 99.49, "PBEsol": 99.52}, "shifts": [{"from": "free SiH4's Si bonded to 4 H", "eV": {"r²SCAN": -2.93, "RPBE": -3.03, "PBEsol": -2.78}, "initial-state_part_in_r²SCAN_eV": 0.64, "final-state_part_in_r²SCAN_eV": -3.57}], "in_r²SCAN": {"bader_charge_without_and_with_the_hole_e": [1.35, 0.44], "species'_gain_of_bader_electrons_with_the_hole": 1.05, "correction_for_the_hole's_images_already_included_eV": -0.01}}, {"line": "Ru 3d5/2", "atom": "Ru2", "which_is": "surface Ru bonded to H, 6 Al and 4 Ru, and to Si of the species", "atoms_like_it_with_itself": 1, "bond_lengths_ang": {"H": [1.69], "Al": [2.56, 2.57, 2.61, 2.62, 2.69, 2.69], "Ru": [2.99, 3.06, 3.08, 3.15], "species Si": [2.65]}, "height_over_the_clean_face's_outermost_heavy_atom_ang": 0.2, "binding_energy_eV": {"r²SCAN": 278.97, "RPBE": 278.99, "PBEsol": 278.96}, "shifts": [{"from": "the substrate's own line", "eV": {"r²SCAN": 0.31, "RPBE": 0.29, "PBEsol": 0.27}, "initial-state_part_in_r²SCAN_eV": 0.31, "final-state_part_in_r²SCAN_eV": 0.0}], "in_r²SCAN": {"bader_charge_without_and_with_the_hole_e": [-1.49, -1.39], "correction_for_the_hole's_images_already_included_eV": 0.0}}, {"line": "Al 2p3/2", "atom": "Al3", "which_is": "surface Al bonded to 6 Ru and 3 Al, and to Si of the species", "atoms_like_it_with_itself": 2, "bond_lengths_ang": {"Ru": [2.45, 2.53, 2.55, 2.56, 2.57, 2.59], "Al": [2.84, 2.88, 2.91], "species Si": [2.6]}, "height_over_the_clean_face's_outermost_heavy_atom_ang": -0.1, "binding_energy_eV": {"r²SCAN": 71.64, "RPBE": 71.74, "PBEsol": 71.73}, "shifts": [{"from": "the substrate's own line", "eV": {"r²SCAN": 0.02, "RPBE": 0.03, "PBEsol": 0.06}, "initial-state_part_in_r²SCAN_eV": 0.2, "final-state_part_in_r²SCAN_eV": -0.18}], "in_r²SCAN": {"bader_charge_without_and_with_the_hole_e": [1.85, 0.36], "correction_for_the_hole's_images_already_included_eV": 0.0}}, {"line": "Ru 3d5/2", "atom": "Ru4", "which_is": "surface Ru bonded to 6 Al and 4 Ru, and to Si of the species", "atoms_like_it_with_itself": 1, "bond_lengths_ang": {"Al": [2.53, 2.53, 2.64, 2.65, 2.66, 2.66], "Ru": [2.88, 3.03, 3.06, 3.18], "species Si": [2.58]}, "height_over_the_clean_face's_outermost_heavy_atom_ang": 0.1, "binding_energy_eV": {"r²SCAN": 278.82, "RPBE": 278.84, "PBEsol": 278.81}, "shifts": [{"from": "the substrate's own line", "eV": {"r²SCAN": 0.15, "RPBE": 0.13, "PBEsol": 0.13}, "initial-state_part_in_r²SCAN_eV": 0.23, "final-state_part_in_r²SCAN_eV": -0.08}], "in_r²SCAN": {"bader_charge_without_and_with_the_hole_e": [-1.61, -1.49], "correction_for_the_hole's_images_already_included_eV": 0.0}}], "agreement_of_the_functionals": {"shifts_whose_sign_they_agree_on": 3, "shifts_whose_sign_they_disagree_on": 0, "other_shifts_within_0.1_eV_of_zero_in_one_or_more": 1, "their_mean_span": "0.09 eV, or 10% of the shifts' mean size"}, "clean_face's_top_atoms'_binding_energies_in_r²SCAN_eV": ["Ru bonded to 6 Al and 4 Ru, 0.0 Å deep: 278.53", "Al bonded to 6 Ru and 4 Al, 0.0 Å deep: 71.71", "Al bonded to 8 Ru and 6 Al, 2.1 Å deep: 71.68", "Ru bonded to 8 Al and 6 Ru, 2.1 Å deep: 278.81"], "structure": {"about": "In Å, with z along the outward normal. The atoms with lines are numbered, and the rest of the species and the slab's nearest atoms follow.", "cell_ang": [[11.907, 0.0, 0.0], [-5.954, 8.42, 0.0], [0.0, 0.0, 20.0]], "atoms": ["Si1 0.00 0.00 0.00", "Ru2 0.00 2.00 -1.75", "Al3 1.66 0.05 -2.00", "Ru4 -0.01 -1.85 -1.80", "H 0.00 1.76 -0.07", "H -1.18 -0.05 0.92", "H 1.18 -0.05 0.92", "Ru 3.01 0.03 -4.03", "Al -1.66 0.06 -2.00", "Ru 3.05 2.19 -1.91", "Ru 3.04 -2.10 -1.90", "Ru 0.00 0.03 -3.99", "Al -1.45 4.16 -1.89", "Al 1.45 4.18 -1.88", "Al 1.43 -4.07 -1.90", "Al -1.50 -2.06 -3.99", "Al 1.50 -2.07 -3.98", "Al -1.44 -4.08 -1.90", "Al -1.49 2.13 -3.98", "Al 1.49 2.13 -3.98", "Al 4.49 0.05 -1.91", "Ru -3.03 -2.10 -1.90", "Ru -3.07 2.19 -1.92", "Ru 0.00 4.21 -3.98", "Ru 0.00 -4.16 -3.99"]}, "run_times": ["the ground state of a slab in VASP, in PBEsol and then RPBE and then r²SCAN (68 atoms): 1,239 s on 16 vCPUs (Intel Xeon).", "a core hole of a slab in VASP, in PBEsol and then RPBE and then r²SCAN, 4 runs (68 atoms): 622 to 1,298 s each on 16 vCPUs (AMD EPYC)."]}